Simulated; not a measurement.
{"formula": "MgGaAlO4", "space_group": "P4_122", "property": "spin–orbit splittings at the band edges", "method": {"name": "r²SCAN with spin–orbit coupling", "program": "dft", "known_error": "In our tests on 11 semiconductors with no atom heavier than tellurium, r²SCAN's split-off energies were typically 5% under the measured ones (in Carrier and Wei, arXiv:cond-mat/0403409), while its gaps are usually too narrow, and its spin splittings have had only one test against measurement (Sakano et al., arXiv:1205.3005)."}, "notes": ["The bands, and so the gap, were made self-consistent with spin–orbit coupling, with no atom moved.", "The remaining notes are on the crystal's structure and ground state.", "The gap in r²SCAN is typically 20 to 30% too narrow, by our tests."], "caution": "The crystal's structure or ground state is in some doubt; see the notes after the results.", "values": {"r²SCAN_gap_without_the_coupling_eV": 4.89, "r²SCAN_gap_with_the_coupling_eV": 4.89, "valence_top_at": "X", "conduction_bottom_at": "Γ", "valence_spin_splitting_meV": 0, "valence_spin_splitting_coefficient_α_eV_Å": "under 0.05", "conduction_spin_splitting_meV": 0, "conduction_spin_splitting_coefficient_α_eV_Å": "under 0.05"}, "structure": {"cell": {"a": 5.774, "c": 8.158}, "sites": [["Mg", "4a", 0, 0.2442, 0], ["Ga", "4b", 0.5, 0.2418, 0], ["Al", "4c", 0.2535, 0.2535, 0.375], ["O", "8d", 0.0036, 0.2579, 0.7477], ["O", "8d", 0.2579, 0.4927, 0.9932]], "relaxed_in": "r²SCAN", "starting_structure": "a calculated one from the Open Quantum Materials Database"}, "ground_state": {"method": "r²SCAN", "program": "dft", "energy_above_hull_meV_per_atom": 55, "magnetic_order": "none"}, "notes_on_the_results": {"notes": ["Without the coupling, neither edge is a threefold level that lies clear of the other bands, so no split-off energy is given.", "Spins at the valence edge: the band's two branches lie within 1 meV of each other. Near X they have no splitting that is linear in k, or one with a coefficient under 0.05 eV Å.", "Spins at the conduction edge: the band's two branches lie within 1 meV of each other. Near Γ they have no splitting that is linear in k, or one with a coefficient under 0.05 eV Å.", "The remaining notes are on the crystal's structure and ground state.", "The crystal lies 55 meV per atom above another structure of this formula, one from OQMD in space group P4_122 too but with its atoms arranged differently."]}, "run_times": {"this_property": ["r²SCAN+SOC single point with band energies (28 atoms, 36 k-points, with a search for the band edges over many further k-points): 71 s on 16 vCPUs (AMD EPYC)."]}}